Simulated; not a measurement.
{"series": "Core levels after adsorption of the monoaminosilanes on bare monoclinic HfO₂(-111)", "what_changes": "the amino group", "about": "These values are gathered from the members' own records, and the series may have further members that aren't given here. A pair of members is compared in the methods that have both. The methods disagree on it if two put it in opposite orders, each by more than any stated margin, and it's otherwise too close to tell if one is within that margin. Signs are counted likewise. A percentage is null where the mean size is within the margin. Agreement between methods doesn't show that they're right.", "quantities": [{"quantity": "Si 2p3/2 binding energy from the clean face's vacuum level, in eV", "methods_and_checks": ["Plane-wave PAW DFT in VASP 6.6.1, as the difference of total energies with and without a core hole, corrected on a surface for the hole's periodic images. Each functional takes the same structure, which r²SCAN+rVV10 in our DFT code relaxed, mostly from a learned potential's proposal. Each element's binding energies are tied to one measured line, so the functionals' agreement on their size shows little, and it's their changes between members that test them. The runs have a frozen core, and on our test molecules r²SCAN's 2p shifts of Al, Si, P and S were on average 6 to 7% larger than all-electron PySCF's, by up to 0.6 eV, and some metals' were off by as large a share or more. A small shift whose initial- and final-state parts nearly cancel can be off by a larger one. A member with unlike atoms of an element gives the sort that its note names. Unless the quantity names an element, that atom can be of another element from one member to the next, as the one that binds comes first. Outside metals each face has its own zero, its vacuum level, so a change of binding energy between faces includes that of their potentials, and spectra wouldn't show it as it stands. Members can differ in their site and coverage, and their own records have the known errors."], "members": [{"member": "SiH3(NiPr2)", "note": "2p3/2 of Si in SiH3(NiPr2), bonded to 3 H and N, and to O of the surface; its sort is unchecked against measurements", "r²SCAN": 105.72, "HSE06": 105.78, "PBEsol": 105.64}, {"member": "SiH3(NSi2H6)", "note": "2p3/2 of Si in SiH3(NSi2H6), bonded to 3 H and N, and to O of the surface; its sort is unchecked against measurements", "r²SCAN": 106.11, "HSE06": 106.17, "PBEsol": 106.01}], "agreement": {"margin": 0.1, "all methods": {"on_each_member's_sign": {"agree": 2, "disagree": 0}, "on_each_pair's_order": {"agree": 1, "disagree": 0}}, "HSE06 against r²SCAN": {"on_each_member's_sign": {"agree": 2, "disagree": 0}, "on_each_pair's_order": {"agree": 1, "disagree": 0}, "mean_difference": 0.06, "mean_absolute_difference_as_percent_of_the_mean_size": 0.1, "mean_absolute_difference_in_changes_between_members_as_percent_of_their_mean_size": 0.0}, "PBEsol against r²SCAN": {"on_each_member's_sign": {"agree": 2, "disagree": 0}, "on_each_pair's_order": {"agree": 1, "disagree": 0}, "mean_difference": -0.09, "mean_absolute_difference_as_percent_of_the_mean_size": 0.1, "mean_absolute_difference_in_changes_between_members_as_percent_of_their_mean_size": 5.1}}}, {"quantity": "shift of the named atom's line from the free molecule's, in eV", "methods_and_checks": ["Plane-wave PAW DFT in VASP 6.6.1, as the difference of total energies with and without a core hole, corrected on a surface for the hole's periodic images. Each functional takes the same structure, which r²SCAN+rVV10 in our DFT code relaxed, mostly from a learned potential's proposal. Each element's binding energies are tied to one measured line, so the functionals' agreement on their size shows little, and it's their changes between members that test them. The runs have a frozen core, and on our test molecules r²SCAN's 2p shifts of Al, Si, P and S were on average 6 to 7% larger than all-electron PySCF's, by up to 0.6 eV, and some metals' were off by as large a share or more. A small shift whose initial- and final-state parts nearly cancel can be off by a larger one. A member with unlike atoms of an element gives the sort that its note names. Unless the quantity names an element, that atom can be of another element from one member to the next, as the one that binds comes first. Outside metals each face has its own zero, its vacuum level, so a change of binding energy between faces includes that of their potentials, and spectra wouldn't show it as it stands. Members can differ in their site and coverage, and their own records have the known errors."], "members": [{"member": "SiH3(NiPr2)", "note": "2p3/2 of Si in SiH3(NiPr2), bonded to 3 H and N, and to O of the surface; counted from free SiH3(NiPr2)'s Si bonded to 3 H and N; its sort is unchecked against measurements", "r²SCAN": -0.69, "HSE06": -0.66, "PBEsol": -0.74}, {"member": "SiH3(NSi2H6)", "note": "2p3/2 of Si in SiH3(NSi2H6), bonded to 3 H and N, and to O of the surface; counted from free SiH3(NSi2H6)'s Si bonded to 3 H and N; its sort is unchecked against measurements", "r²SCAN": -1.05, "HSE06": -0.98, "PBEsol": -1.1}], "agreement": {"margin": 0.1, "all methods": {"on_each_member's_sign": {"agree": 2, "disagree": 0}, "on_each_pair's_order": {"agree": 1, "disagree": 0}}, "HSE06 against r²SCAN": {"on_each_member's_sign": {"agree": 2, "disagree": 0}, "on_each_pair's_order": {"agree": 1, "disagree": 0}, "mean_difference": 0.05, "mean_absolute_difference_as_percent_of_the_mean_size": 5.7, "mean_absolute_difference_in_changes_between_members_as_percent_of_their_mean_size": 11.1}, "PBEsol against r²SCAN": {"on_each_member's_sign": {"agree": 2, "disagree": 0}, "on_each_pair's_order": {"agree": 1, "disagree": 0}, "mean_difference": -0.05, "mean_absolute_difference_as_percent_of_the_mean_size": 5.7, "mean_absolute_difference_in_changes_between_members_as_percent_of_their_mean_size": 0.0}}}, {"quantity": "N 1s binding energy from the clean face's vacuum level, in eV", "methods_and_checks": ["Plane-wave PAW DFT in VASP 6.6.1, as the difference of total energies with and without a core hole, corrected on a surface for the hole's periodic images. Each functional takes the same structure, which r²SCAN+rVV10 in our DFT code relaxed, mostly from a learned potential's proposal. Each element's binding energies are tied to one measured line, so the functionals' agreement on their size shows little, and it's their changes between members that test them. The runs have a frozen core, and on our test molecules r²SCAN's 2p shifts of Al, Si, P and S were on average 6 to 7% larger than all-electron PySCF's, by up to 0.6 eV, and some metals' were off by as large a share or more. A small shift whose initial- and final-state parts nearly cancel can be off by a larger one. A member with unlike atoms of an element gives the sort that its note names. Unless the quantity names an element, that atom can be of another element from one member to the next, as the one that binds comes first. Outside metals each face has its own zero, its vacuum level, so a change of binding energy between faces includes that of their potentials, and spectra wouldn't show it as it stands. Members can differ in their site and coverage, and their own records have the known errors."], "members": [{"member": "SiH3(NiPr2)", "note": "1s of N in SiH3(NiPr2), bonded to 2 C and Si, and to Hf of the surface; its sort is unchecked against measurements", "r²SCAN": 403.29, "HSE06": 403.38, "PBEsol": 403.47}, {"member": "SiH3(NSi2H6)", "note": "1s of N in SiH3(NSi2H6), bonded to 3 Si, and to Hf of the surface; its sort is unchecked against measurements", "r²SCAN": 403.23, "HSE06": 403.3, "PBEsol": 403.35}], "agreement": {"margin": 0.1, "all methods": {"on_each_member's_sign": {"agree": 2, "disagree": 0}, "on_each_pair's_order": {"agree": 0, "disagree": 0, "too_close_to_tell": 1}}, "HSE06 against r²SCAN": {"on_each_member's_sign": {"agree": 2, "disagree": 0}, "on_each_pair's_order": {"agree": 0, "disagree": 0, "too_close_to_tell": 1}, "mean_difference": 0.08, "mean_absolute_difference_as_percent_of_the_mean_size": 0.0, "mean_absolute_difference_in_changes_between_members_as_percent_of_their_mean_size": null}, "PBEsol against r²SCAN": {"on_each_member's_sign": {"agree": 2, "disagree": 0}, "on_each_pair's_order": {"agree": 0, "disagree": 0, "too_close_to_tell": 1}, "mean_difference": 0.15, "mean_absolute_difference_as_percent_of_the_mean_size": 0.0, "mean_absolute_difference_in_changes_between_members_as_percent_of_their_mean_size": null}}}, {"quantity": "shift from the substrate's own line, of a surface atom that the species has changed, in eV", "methods_and_checks": ["Plane-wave PAW DFT in VASP 6.6.1, as the difference of total energies with and without a core hole, corrected on a surface for the hole's periodic images. Each functional takes the same structure, which r²SCAN+rVV10 in our DFT code relaxed, mostly from a learned potential's proposal. Each element's binding energies are tied to one measured line, so the functionals' agreement on their size shows little, and it's their changes between members that test them. The runs have a frozen core, and on our test molecules r²SCAN's 2p shifts of Al, Si, P and S were on average 6 to 7% larger than all-electron PySCF's, by up to 0.6 eV, and some metals' were off by as large a share or more. A small shift whose initial- and final-state parts nearly cancel can be off by a larger one. A member with unlike atoms of an element gives the sort that its note names. Unless the quantity names an element, that atom can be of another element from one member to the next, as the one that binds comes first. Outside metals each face has its own zero, its vacuum level, so a change of binding energy between faces includes that of their potentials, and spectra wouldn't show it as it stands. Members can differ in their site and coverage, and their own records have the known errors."], "members": [{"member": "SiH3(NiPr2)", "note": "4f7/2 of surface Hf bonded to 6 O, and to N of the species; its sort is unchecked against measurements", "r²SCAN": -0.04, "HSE06": -0.01, "PBEsol": -0.05}, {"member": "SiH3(NSi2H6)", "note": "4f7/2 of surface Hf bonded to 6 O, and to N of the species; its sort is unchecked against measurements", "r²SCAN": 0.01, "HSE06": 0.02, "PBEsol": 0.0}], "agreement": {"margin": 0.1, "all methods": {"on_each_member's_sign": {"agree": 0, "disagree": 0, "too_close_to_tell": 2}, "on_each_pair's_order": {"agree": 0, "disagree": 0, "too_close_to_tell": 1}}, "HSE06 against r²SCAN": {"on_each_member's_sign": {"agree": 0, "disagree": 0, "too_close_to_tell": 2}, "on_each_pair's_order": {"agree": 0, "disagree": 0, "too_close_to_tell": 1}, "mean_difference": 0.02, "mean_absolute_difference_as_percent_of_the_mean_size": null, "mean_absolute_difference_in_changes_between_members_as_percent_of_their_mean_size": null}, "PBEsol against r²SCAN": {"on_each_member's_sign": {"agree": 0, "disagree": 0, "too_close_to_tell": 2}, "on_each_pair's_order": {"agree": 0, "disagree": 0, "too_close_to_tell": 1}, "mean_difference": -0.01, "mean_absolute_difference_as_percent_of_the_mean_size": null, "mean_absolute_difference_in_changes_between_members_as_percent_of_their_mean_size": null}}}]}